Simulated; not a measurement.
{"what": "Modifying a surface, as before an etch: added Cl, on bare NiAl(110)", "coverage": "16 Cl atoms in the cell, which is 17.3 per nm², or 2 for each (1×1) cell of the unreconstructed face", "series": "The coverage changes, through 1, 4, 8, 12 and 16 in the cell.", "method": "Plane-wave PAW DFT in our DFT code, with a smooth cutoff centred on 570 eV, a Γ-centred 3×3 mesh, a dipole correction, and Gaussian smearing of 0.2 eV, extrapolated to zero. Slabs and gases were relaxed in r²SCAN+rVV10. RPBE and rev-vdW-DF2 are single points on the r²SCAN+rVV10 structures and lattice, and of those only rev-vdW-DF2 has dispersion. The cell keeps the untreated lattice, so a modified layer can be strained. Energies have no zero-point, thermal or spin–orbit terms, and none is a barrier. Each slab's energy had a search for lower electronic states, spin-polarised ones included. Each gas is the lowest of a few shapes, in each functional's own lowest spin, which needn't be the measured ground state.", "starting_surface": "Al₃₂Ni₃₂, over 92.4 Å². The slab was cut from the bulk crystal, with 4 atomic layers. The lowest 2 are held at the bulk's places.", "search": "Basin hopping with short anneals, on the learned potentials PET-MAD-XS and PET-MAD-S (1.6), which have no spin, tried 18,961 structures, with the added atoms on the surface, in its bonds and beneath it. From the lowest, 200 more were tried on another learned potential. In at least one round the lowest there didn't count, as part of its layer had come off or stood too high. The lowest structures with other added elements were also tried here, first on a learned potential. The surface's own atoms could move, but none was added or lost. A structure didn't count if a molecule had come off, if two like added atoms had bonded, if one lay among the held atoms, or if it stood over 6 Å above the starting top. As that limit had refused lower structures here, a last search of 8,298 more, and then on the other potential, allowed 9 Å. DFT calculated 24 of them and relaxed 17, with PET-MAD-S choosing the optimiser's steps. DFT ranked them without spin, apart from the few that had a search for lower states, and then tried 23 of the others again with spin. The lowest in this cell needn't be the real surface's form, nor one that it can reach.", "known_errors": "This kind's check against measurements passed for structures, and missed for energies and levels. In r²SCAN+rVV10, 25 bond lengths of adatoms on metals, Si and Ge were off by a mean 1.3% (0.03 Å), and the commonest site was right in all 30 layers, though for I on Ni(100) the lowest structure was a rebuilt one, and not the measured overlayer. It overbound H, O, Cl and I on metals by a mean 12% of the bond to the free atom (0.41 eV in 14 cases, against a mark of 8%), and by 28% in the four with a halogen. On those 14, rev-vdW-DF2 erred by 12% and RPBE by 5%. They take the lowest calculated coverage, which can be below the measured one. In r²SCAN+rVV10, eight changes of a work function, ionisation energy or electron affinity were off by a mean 38% (0.51 eV, against a mark of 25%), and 11 of 12 measured signs were right. The largest error was 87% (2.6 eV), for O on diamond, where the search found a rebuilt layer that the real surface needn't have. Against nine measured enthalpies of reactions among main-group gases, the bare electronic energies were off by a mean 2% (0.16 eV) in r²SCAN+rVV10, 8% in RPBE, 5% in rev-vdW-DF2 and 2% in HSE06. Against four of tungsten's fluorides, which also lack spin–orbit coupling, r²SCAN+rVV10 overbound by a mean 7% (0.9 eV). Removal energies haven't been checked against measurements, and aren't etch rates. They can jump by several eV between coverages, with how well the hole heals. Of about 1,600 whose remaining atoms another calculation also reached, a fifth were over 10% lower with the rest in its lowest known form. RPBE's removal energies can be far below the others'. In one test each on Si, TiN and HfO₂, relaxing the slabs in RPBE at its own volume raised them by 1, 5 and 19% (up to 0.65 eV), which closed under a fifth of that difference. A second search, twice as hard and from another seed, ended over 0.05 eV a cell above or below the first in 3 of 78 plain overlayers, and in 33 of 76 rebuilt layers. Those 33 differed by a median 3% of the mean reaction energy (0.04 eV), and four by over 10%. On the same structures and one k-point, VASP differed from our DFT code by a mean 0.7% in both 173 reaction energies (0.01 eV) and 100 removal energies (0.03 eV). Lower structures can still have been missed. A rebuilt layer's shift of levels depends on the structure that its search ended in, which all the methods share. In 76 such layers a second search moved it by a mean 22% (0.24 eV) in r²SCAN+rVV10, and by up to 2 eV, with a change of sign. It moved 78 plain overlayers' shifts by a mean 4%, and seven of those by 0.05 to 0.5 eV.", "doubts": ["Some of these results are doubtful; see the notes after them."], "lowest_structure_in_r²SCAN+rVV10": "Back bonds broken in the cell: 25. Added atoms that lie beneath a neighbour: 6. Atoms other than H, N, O, S and halogens that lie over 1.2 Å from the starting places that they best match: 3 Al (up to 8.0 Å; 3 lifted by over 1.5 Å, and at most 6.4) and 3 Ni (up to 2.6 Å). New bonds among the surface's own atoms: 7 Ni–Ni and 1 Al–Ni.", "reaction_energies_eV (negative is downhill)": [{"reaction": "1/2 Cl₂(g) → Cl(surface)", "mean_from_the_starting_surface": {"r²SCAN+rVV10": -2.04, "RPBE": -1.48, "rev-vdW-DF2": -1.84}, "methods_on_its_sign": "they agree", "mean_from_12_to_16_in_the_cell": {"r²SCAN+rVV10": -1.96, "RPBE": -1.46, "rev-vdW-DF2": -1.73}}, {"reaction": "Cl(g) → Cl(surface)", "mean_from_the_starting_surface": {"r²SCAN+rVV10": -3.35, "RPBE": -2.78, "rev-vdW-DF2": -3.26}, "methods_on_its_sign": "they agree"}, {"reaction": "HCl(g) → Cl(surface) + 1/2 H₂(g)", "mean_from_the_starting_surface": {"r²SCAN+rVV10": -1.08, "RPBE": -0.58, "rev-vdW-DF2": -0.98}, "methods_on_its_sign": "they agree"}], "taking_off_an_atom": {"about": "The energy to take one atom of the surface into the gas, alone or with ligands from within 5 Å. PET-MAD-S ranked up to 12 unlike atoms that have enough within that reach, mostly with only their own and the nearest others, and DFT relaxed what the easiest of those left behind. That had no further search, so each value is an upper bound on its reaction's energy in this cell. A lone atom was taken from a modified site. Bonds and moves are net changes, since a like atom can drop into the hole. Only these products were tried.", "from_this_surface": [{"leaves_as": "Ni(g)", "its_unpaired_electrons_in_r²SCAN+rVV10": 2, "energy_eV": {"r²SCAN+rVV10": 5.08, "RPBE": 4.2, "rev-vdW-DF2": 4.98}, "methods_on_the_sign": "they agree", "bonds_cut": {"Ni–Ni": 3, "Al–Ni": 1, "Ni–Cl": 2}, "atoms_tried": 8, "largest_move_of_the_rest_Å": 0.55, "doubts": ["Some of these results are doubtful; see the notes after them."], "notes_on_the_results": {"doubts": ["It's magnetic in r²SCAN+rVV10 (1.2 μB over all atoms) but hardly or not at all in RPBE, so that may be r²SCAN's known excess of magnetism."]}}, {"leaves_as": "NiCl₂(g)", "its_unpaired_electrons_in_r²SCAN+rVV10": 2, "energy_eV": {"r²SCAN+rVV10": 4.53, "RPBE": 2.73, "rev-vdW-DF2": 4.45}, "methods_on_the_sign": "they agree", "bonds_cut": {"Ni–Ni": 3, "Al–Ni": 1, "Al–Cl": 2}, "net_bonds_gained_by_the_rest": {"Ni–Cl": -1}, "its_ligands": "It had 2 of its 2 ligands already.", "atoms_tried": 8, "largest_move_of_the_rest_Å": 1.2, "doubts": ["Some of these results are doubtful; see the notes after them."], "with_the_rest_in_its_lowest_known_form": {"about": "Another calculation reached a lower structure of the remaining atoms, by taking NiCl₂ off the surface with added Cl (16 in the cell), in another structure of that surface. Getting there from this one may take several hops, which weren't calculated.", "energy_eV": {"r²SCAN+rVV10": 4.2, "RPBE": 2.39, "rev-vdW-DF2": 4.05}}, "notes_on_the_results": {"doubts": ["It's magnetic in r²SCAN+rVV10 (0.7 μB over all atoms) but hardly or not at all in RPBE, so that may be r²SCAN's known excess of magnetism."]}}, {"leaves_as": "AlCl₃(g)", "its_unpaired_electrons_in_r²SCAN+rVV10": 0, "energy_eV": {"r²SCAN+rVV10": 1.25, "RPBE": -0.09, "rev-vdW-DF2": 1.14}, "methods_on_the_sign": "they disagree, though the two with dispersion agree", "bonds_cut": {"Al–Cl": 2}, "its_ligands": "It had 3 of its 3 ligands already.", "atoms_tried": 3, "largest_move_of_the_rest_Å": 1.75, "doubts": ["Some of these results are doubtful; see the notes after them."], "notes_on_the_results": {"doubts": ["It's magnetic in r²SCAN+rVV10 (2.7 μB over all atoms) but hardly or not at all in RPBE, so that may be r²SCAN's known excess of magnetism."]}}], "from_the_starting_surface": [{"leaves_as": "Ni(g)", "its_unpaired_electrons_in_r²SCAN+rVV10": 2, "energy_eV": {"r²SCAN+rVV10": 5.87, "RPBE": 5.21, "rev-vdW-DF2": 5.91}, "methods_on_the_sign": "they agree", "bonds_cut": {"Al–Ni": 6}, "atoms_tried": 1, "largest_move_of_the_rest_Å": 0.11}]}, "the_modified_layer": {"about": "All in r²SCAN+rVV10, as means over each group. For the surface's own atoms, two numbers are the values before and after the modification. Bonds are judged by distance. A back bond joins two of the starting surface's atoms, other than H and terminal groups, and counts as broken once it's 25% longer or another atom has gone into it. ICOHP (more negative for a stronger covalent bond, and not a bond energy) and the bond order ICOBI come from our DFT code's own, still provisional projection, and compare only between bonds of the same elements. Bader's charges are left out where their basins are in doubt. Löwdin's depend on the projection, and show only trends.", "added_atoms": [{"atoms": "4 Cl, bonded to 1 Al", "height_over_those_Å": 0.72, "Bader_charge_e": -0.81, "Löwdin_charge_e": -0.29, "Cl–Al": {"length_Å": 2.081, "ICOHP_eV": -7.25, "ICOBI": 0.92}}, {"atoms": "4 Cl, bonded to 2 Al, with at least one of those over 0.6 Å above it", "height_over_those_Å": 0.3, "Bader_charge_e": -0.84, "Löwdin_charge_e": -0.17, "Cl–Al": {"length_Å": 2.314, "range_Å": [2.24, 2.35], "ICOHP_eV": -4.51, "ICOBI": 0.52}}, {"atoms": "3 Cl, bonded to 1 Al and 1 Ni", "height_over_those_Å": 1.58, "Bader_charge_e": -0.74, "Löwdin_charge_e": -0.2, "Cl–Ni": {"length_Å": 2.344, "range_Å": [2.25, 2.41], "ICOHP_eV": -1.33, "ICOBI": 0.2}, "Cl–Al": {"length_Å": 2.191, "range_Å": [2.15, 2.21], "ICOHP_eV": -5.97, "ICOBI": 0.7}}, {"atoms": "1 Cl, bonded to 1 Al and 2 Ni", "height_over_those_Å": 1.76, "Bader_charge_e": -0.61, "Löwdin_charge_e": -0.21, "Cl–Ni": {"length_Å": 2.265, "range_Å": [2.21, 2.32], "ICOHP_eV": -1.57, "ICOBI": 0.21}, "Cl–Al": {"length_Å": 2.449, "ICOHP_eV": -3.48, "ICOBI": 0.43}}, {"atoms": "1 Cl, bonded to 3 Ni", "height_over_those_Å": 1.59, "Bader_charge_e": -0.49, "Löwdin_charge_e": -0.28, "Cl–Ni": {"length_Å": 2.223, "range_Å": [2.16, 2.28], "ICOHP_eV": -2.02, "ICOBI": 0.26}}, {"atoms": "1 Cl, bonded to 1 Al and 2 Ni, with at least one of those over 0.6 Å above it", "height_over_those_Å": 0.64, "Bader_charge_e": -0.76, "Löwdin_charge_e": -0.29, "Cl–Ni": {"length_Å": 2.471, "range_Å": [2.29, 2.65], "ICOHP_eV": -1.03, "ICOBI": 0.12}, "Cl–Al": {"length_Å": 2.242, "ICOHP_eV": -5.15, "ICOBI": 0.56}}, {"atoms": "1 Cl, bonded to 1 Al and 1 Ni, with at least one of those over 0.6 Å above it", "height_over_those_Å": 0.44, "Bader_charge_e": -0.74, "Löwdin_charge_e": -0.23, "Cl–Ni": {"length_Å": 2.331, "ICOHP_eV": -1.4, "ICOBI": 0.19}, "Cl–Al": {"length_Å": 2.272, "ICOHP_eV": -5.06, "ICOBI": 0.56}}, {"atoms": "1 Cl, bonded to 2 Al", "height_over_those_Å": 1.08, "Bader_charge_e": -0.84, "Löwdin_charge_e": -0.17, "Cl–Al": {"length_Å": 2.31, "range_Å": [2.22, 2.4], "ICOHP_eV": -4.67, "ICOBI": 0.54}}], "lowest_and_highest_added_atom_over_the_starting_top_Å": [1.16, 8.16], "mean_distance_to_the_nearest_like_added_atom_Å": {"Cl": 3.27}, "the_surface's_atoms": [{"atoms": "4 Al, bonded to 1 Cl of the added atoms", "rise_Å": -0.05, "Bader_charge_e": [1.51, 1.93], "change_of_Löwdin_charge_e": 0.22, "back_bonds_an_atom": {"before": 6.0, "kept": 5.2, "broken": 0.8}, "kept_back_bonds": {"to": "Ni", "length_Å": [2.511, 2.485], "ICOHP_eV": [-1.39, -1.46], "ICOBI": [0.237, 0.238]}}, {"atoms": "1 Al, bonded to 2 Cl of the added atoms", "rise_Å": -0.08, "Bader_charge_e": [1.51, 2.03], "change_of_Löwdin_charge_e": 0.38, "back_bonds_an_atom": {"before": 6.0, "kept": 5.0, "broken": 1.0}, "kept_back_bonds": {"to": "Ni", "length_Å": [2.513, 2.511], "ICOHP_eV": [-1.38, -1.38], "ICOBI": [0.234, 0.225]}}, {"atoms": "2 lifted Al, bonded to 4 Cl of the added atoms", "rise_Å": 5.26, "Bader_charge_e": [1.51, 2.47], "change_of_Löwdin_charge_e": 1.22, "back_bonds_an_atom": {"before": 6.0, "kept": 0.0, "broken": 6.0}}, {"atoms": "1 lifted Al, bonded to 6 Cl of the added atoms", "rise_Å": 3.57, "Bader_charge_e": [1.51, 2.48], "change_of_Löwdin_charge_e": 1.09, "back_bonds_an_atom": {"before": 6.0, "kept": 0.0, "broken": 6.0}}, {"atoms": "5 Ni, bonded to 1 Cl of the added atoms", "rise_Å": -0.07, "Bader_charge_e": [-1.81, -1.38], "change_of_Löwdin_charge_e": -0.02, "back_bonds_an_atom": {"before": 6.0, "kept": 4.8, "broken": 1.2, "new": {"Ni": 2.0}}, "kept_back_bonds": {"to": "Al", "length_Å": [2.439, 2.42], "ICOHP_eV": [-1.54, -1.64], "ICOBI": [0.259, 0.268]}}, {"atoms": "3 Ni, bonded to 2 Cl of the added atoms", "rise_Å": 0.04, "Bader_charge_e": [-1.81, 0.09], "change_of_Löwdin_charge_e": 0.04, "size_of_the_Hirshfeld_moment_μB": [0, 0.61], "back_bonds_an_atom": {"before": 6.0, "kept": 1.7, "broken": 4.3, "new": {"Ni": 4.0, "Al": 0.3}}, "kept_back_bonds": {"to": "Al", "length_Å": [2.421, 2.689], "ICOHP_eV": [-1.51, -1.18], "ICOBI": [0.249, 0.208]}}], "broken_back_bonds_in_the_cell": 25, "the_cell's_net_and_summed_absolute_moments_μB": {"after": [0.94, 2.4]}}, "levels_eV": {"work_function_before_and_after": {"r²SCAN+rVV10": [4.87, 6.19], "RPBE": [4.62, 6.0], "rev-vdW-DF2": [4.89, 6.26]}, "its_change": {"r²SCAN+rVV10": 1.32, "RPBE": 1.38, "rev-vdW-DF2": 1.38}}, "other_structures": {"others_that_r²SCAN+rVV10_relaxed_to_within_0.01_to_0.2_eV_a_cell": 1, "some_with_other_sites_or_bonds (which needn't be the next lowest)": [{"r²SCAN+rVV10_energy_above_this_one_eV_a_cell": 0.19, "added_atoms": "3 Cl bonded to 1 Al and 1 Ni; 3 Cl bonded to 2 Al, with at least one of those over 0.6 Å above it; 2 Cl bonded to 1 Al; 2 Cl bonded to 1 Al, with at least one of those over 0.6 Å above it; 2 Cl bonded to 2 Al; 1 Cl bonded to 1 Al and 1 Ni, with at least one of those over 0.6 Å above it; 1 Cl bonded to 1 Al and 2 Ni; 1 Cl bonded to 2 Ni; 1 Cl bonded to 3 Ni. Broken bonds of the surface's own: 25. New ones: 8."}, {"r²SCAN+rVV10_energy_above_this_one_eV_a_cell": 0.83, "added_atoms": "6 Cl bonded to 1 Al; 3 Cl bonded to 1 Al and 1 Ni; 2 Cl bonded to 1 Al and 1 Ni, with at least one of those over 0.6 Å above it; 2 Cl bonded to 2 Al, with at least one of those over 0.6 Å above it; 1 Cl bonded to 1 Al and 2 Ni; 1 Cl bonded to 2 Al; 1 Cl bonded to 3 Ni. Broken bonds of the surface's own: 22. New ones: 5."}, {"r²SCAN+rVV10_energy_above_this_one_eV_a_cell": 0.87, "added_atoms": "6 Cl bonded to 1 Al; 3 Cl bonded to 1 Al and 1 Ni; 3 Cl bonded to 2 Al, with at least one of those over 0.6 Å above it; 1 Cl bonded to 1 Al and 2 Ni; 1 Cl bonded to 1 Al and 2 Ni, with at least one of those over 0.6 Å above it; 1 Cl bonded to 2 Al; 1 Cl bonded to 3 Ni. Broken bonds of the surface's own: 22. New ones: 7."}]}, "structure": {"about": "Relaxed in r²SCAN+rVV10, in Cartesian Å, and without its 32 deepest atoms.", "cell": [[11.43, 0.0, 0.0], [-5.715, 8.082, 0.0], [0.0, 0.0, 26.0]], "added": ["Cl 6.13 1.30 16.30", "Cl 9.11 2.50 14.62", "Cl 5.83 3.06 13.25", "Cl 7.07 0.09 13.09", "Cl 3.79 0.59 13.04", "Cl -5.38 8.07 12.86", "Cl -2.99 5.39 12.70", "Cl 7.43 2.24 10.55", "Cl 4.09 2.53 10.45", "Cl -0.13 7.62 10.30", "Cl -3.48 7.70 10.01", "Cl 3.12 7.11 9.70", "Cl -0.17 1.64 9.70", "Cl -1.78 4.72 9.67", "Cl 5.78 5.34 9.51", "Cl 1.57 4.26 9.30"], "others": ["Al 7.16 1.78 14.56", "Al -3.52 7.36 12.23", "Al 5.64 1.33 11.70", "Al 7.14 2.03 8.23", "Al 4.24 2.09 8.15", "Al 1.62 6.09 8.06", "Ni -0.01 8.03 8.00", "Ni 1.41 2.28 8.00", "Al -1.52 6.13 7.99", "Ni -4.26 6.18 7.98", "Ni 4.32 6.15 7.96", "Al -1.36 2.04 7.96", "Ni 2.94 0.12 7.89", "Ni 8.57 4.01 7.83", "Ni 8.50 0.13 7.82", "Ni 5.79 3.99 7.82", "Al -4.34 8.05 6.15", "Ni 5.68 2.09 6.13", "Al 4.19 4.11 6.12", "Ni 0.05 6.07 6.10", "Al 4.33 8.00 6.08", "Ni 8.60 2.02 6.07", "Al 1.41 4.00 6.07", "Ni 2.83 2.01 6.05", "Al -1.37 4.05 6.01", "Al 4.31 0.03 6.01", "Ni -2.83 6.07 5.99", "Al 7.10 0.06 5.99", "Ni 2.78 6.08 5.97", "Al 7.17 4.06 5.97", "Ni 5.73 6.01 5.95", "Ni -0.01 1.99 5.93"]}, "notes_on_the_results": {"doubts": ["It's magnetic in r²SCAN+rVV10 (2.4 μB over all atoms) but hardly or not at all in RPBE, so that may be r²SCAN's known excess of magnetism."]}, "run_times": ["r²SCAN+rVV10 relaxation of the starting surface in our DFT code, with other functionals' single points (64 atoms): 1,199 s on 16 vCPUs (AMD EPYC).", "r²SCAN+rVV10 relaxations of a gas in our DFT code, with other functionals' single points, 7 runs (1 to 4 atoms): 29 to 1,291 s each on 8 vCPUs (AMD EPYC).", "relaxations with the treatment undone, on the learned potential PET-MAD-S (1.6): 23 s on 32 vCPUs (AMD EPYC 9755).", "r²SCAN+rVV10 relaxations of the surfaces that products leave behind, in our DFT code, with other functionals' single points, 2 runs (63 to 77 atoms): 813 to 7,859 s each on 32 vCPUs (AMD EPYC 9755, Intel Xeon).", "basin hopping on the learned potentials PET-MAD-XS and PET-MAD-S (1.6), 3 runs (80 atoms): 1,696 to 3,075 s each on 16 vCPUs (AMD EPYC, Intel Xeon).", "random changes to structures, with no calculation, 3 runs: 4 to 6 s each on 4 vCPUs (AMD EPYC, AMD EPYC 9755).", "relaxations with a learned potential, and not DFT, 6 runs (80 atoms): 2 to 34 s each on one shared H100.", "r²SCAN+rVV10 relaxations of a coverage's candidates in our DFT code, with other functionals' single points, 4 runs (80 atoms): 1,966 to 6,335 s each on 32 vCPUs (AMD EPYC, AMD EPYC 9755, Intel Xeon)."]}